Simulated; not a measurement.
{"formula": "V4Mn5Ga", "space_group": "P4/mmm", "property": "magnetic moments under pressure", "method": {"name": "r²SCAN, from cells of slightly less and more volume with the shape and atoms relaxed, at 0 K", "program": "dft", "known_error": "In our tests of r²SCAN on three strongly magnetic metals, the net moment's fall with pressure was within 12% of the measured one in two of them, but three times too small in YFe₂, and in 29 crystals whose d ln m/d ln V was 1 or more, another meta-GGA found no magnetic order in half, and typically differed by a factor of two in the rest."}, "notes": ["r²SCAN can give V, Cr or Mn moments that are too large, or that the real metal lacks, and may then make it far too soft. In one test, on ten metals in which a third or more of the atoms were of those elements and had at least 1 μB, three bulk moduli were 24 to 43% below the measured ones, and the rest within 18%.", "The remaining notes are on the crystal's structure and ground state.", "r²SCAN can give a metal moments that are too large, or that the real one lacks, and can choose the wrong order.", "r²SCAN's large moments on V or Mn made several metals' volumes over 5% too large in our tests."], "caution": "The crystal's structure or ground state is in some doubt; see the notes after the results.", "structure": {"cell": {"a": 3.069, "c": 14.541}, "sites": [["V", "2g", 0, 0, 0.1022], ["V", "2g", 0, 0, 0.3065], ["Mn", "1c", 0.5, 0.5, 0], ["Mn", "2h", 0.5, 0.5, 0.2012], ["Mn", "2h", 0.5, 0.5, 0.3987], ["Ga", "1b", 0, 0, 0.5]], "relaxed_in": "r²SCAN", "starting_structure": "a calculated one from the Alexandria database"}, "values": {"log_moment_slope_with_log_volume": 1.37, "hydrostatic_bulk_modulus_GPa": 89.3}, "ground_state": {"method": "r²SCAN", "program": "dft", "energy_above_hull_meV_per_atom": 16, "magnetic_order": "antiferromagnetic", "kind_of_order_is_decided_in_this_method": false}, "notes_on_the_results": {"notes": ["With 2% less and more volume (steps of 0.02 in ln V), and the shape and atoms relaxed, in the same magnetic order, the pressure changes by +1.80 and −1.77 GPa, which is a bulk modulus of 89.3 GPa. Each 1% of volume changes a by 0.39% and c by 0.22%.", "The integral of the spin density's size, which is 2.61 μB per atom, changes by −2.85% when squeezed and by +2.61% when stretched, so d ln m/d ln V is 1.37.", "The remaining notes are on the crystal's structure and ground state.", "The magnetic order is undecided, since the lowest states are too close to rank with confidence."]}, "run_times": {"this_property": ["r²SCAN relaxation in a fixed cell, 7 runs (20 atoms, 324 k-points, spin-polarised): from 19 s (1 step) to 86 s (4 steps) on 16 vCPUs, summing to 4.6 min."]}}